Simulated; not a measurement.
{"formula": "Bi2ZnF12", "space_group": "P-1", "property": "surface energy and band edges", "of": {"face": "(0 1 0)", "termination": "half a plane of F, with Bi at 1.09 Å, half a plane of F at 2.32 Å and Zn at 3.50 Å beneath it as cut"}, "method": {"name": "r²SCAN+rVV10 on a slab, with HSE06 for the band edges that are marked so", "program": "dft", "known_error": "In our tests on ten faces, ionisation energies were on average 0.4 eV off in HSE06 and 0.8 in r²SCAN, and up to 1.1 and 1.7 too low (MgO), and seven faces' affinities 0.3 and 0.4 eV off on average, and up to 0.9 and 1.2; the surface energy is untested."}, "notes": ["Layers, chains or molecules can stay where the learned potential left them, with forces under the limit, so the outer atoms' moves are unsure.", "The cut isn't flat, but goes round some atoms.", "The cut breaks 4.7 Zn–F (2.01 Å) bonds per nm², for the two new faces together.", "The slab is bare and stoichiometric. A learned potential (PET-OMat) chose its cut and starting positions, from which r²SCAN+rVV10 relaxed it, with its middle held. A reconstruction may have been missed.", "The remaining notes are on the crystal's structure and ground state.", "The gap of a halide in r²SCAN+rVV10 is typically 25 to 35% too narrow, by our tests."], "caution": "Some of these results are doubtful; see the notes after them.", "values": {"surface_energy_J_per_m2": 0.39, "ionisation_energy_eV": 11.04, "electron_affinity_eV": 8.29, "ionisation_energy_hse06_eV": 12.35, "electron_affinity_hse06_eV": 8.05, "gap_at_face_eV": 2.75, "tensile_surface_stress_averaged_over_directions_N_per_m": 0.3, "outer_atoms_move_out_from_slab_middle_A": {"F": {"least": 0.07, "greatest": 0.26}}}, "structure": {"cell": {"a": 4.99, "b": 5.457, "c": 8.587, "alpha": 74.2, "beta": 89.67, "gamma": 63.41}, "sites": [["Bi", "2i", 0.2636, 0.518, 0.7262], ["Zn", "1a", 0, 0, 0], ["F", "2i", 0.0074, 0.2577, 0.127], ["F", "2i", 0.0521, 0.2469, 0.4632], ["F", "2i", 0.0594, 0.2593, 0.8004], ["F", "2i", 0.4497, 0.7513, 0.0583], ["F", "2i", 0.4444, 0.7496, 0.38], ["F", "2i", 0.4662, 0.7589, 0.7134]], "relaxed_in": "r²SCAN+rVV10", "starting_structure": "a guess, made by putting other elements into another crystal's structure, and relaxing or resizing it with learned potentials", "slab": {"atoms": 75, "thickness_A": 23.3, "surface_cell": {"a": 4.99, "b": 8.59, "gamma": 90.3}}}, "ground_state": {"method": "r²SCAN+rVV10", "program": "dft", "energy_above_hull_meV_per_atom": 0, "magnetic_order": "none"}, "notes_on_the_results": {"notes": ["Relaxing forms new Zn–F bonds of 2.07 Å in place of severed ones.", "It moves F atoms by up to 1.7 Å, so the values are of a face that has rearranged, and may no longer end as it was cut.", "The values leave out spin–orbit coupling, which takes the crystal's gap from 2.75 to 2.78 eV, and can move both band edges."]}, "run_times": {"this_property": ["The learned potential PET-OMat, first guess at the structure, which DFT may not use (15 atoms): 10 s on 4 vCPUs (AMD EPYC).", "The learned potential PET-OMat, screening and relaxations of candidate slabs, 3 runs (at most 128 atoms): from 2.6 min (1 face) to 9.6 min (13 faces) on 16 vCPUs (AMD EPYC), summing to 16 min.", "r²SCAN+rVV10 relaxation in a fixed cell, 6 runs (cell with vacuum): from 14 s (30 atoms, 12 k-points, 4 steps) to 1.7 min (45 atoms, 8 k-points, 18 steps) on 16 vCPUs, summing to 4.0 min.", "r²SCAN+rVV10 single point, 11 runs: from 6 s (15 atoms, 90 k-points) to 34 s (75 atoms, 15 k-points, cell with vacuum) on 16 vCPUs, summing to 3.2 min.", "r²SCAN+rVV10 single point (15 atoms, 60 k-points): 12 s on 4 vCPUs (AMD EPYC).", "r²SCAN+rVV10 single point with band energies, 3 runs (cell with vacuum): from 35 s (45 atoms, 20 k-points, bands at 38 k-points) to 71 s (75 atoms, 15 k-points, bands at 29 k-points) on 16 vCPUs (AMD EPYC), summing to 2.8 min.", "r²SCAN+rVV10 single point with band energies, 2 runs (15 atoms, bands at 1 k-point): 13 s (48 k-points) and 14 s (60 k-points) on 4 vCPUs (AMD EPYC).", "HSE06 single point with band energies (15 atoms, 60 k-points, bands at 3 k-points): 26 s on 16 vCPUs (AMD EPYC).", "HSE06 single point, 3 runs (cell with vacuum): from 28 s (30 atoms, 9 k-points) to 75 s (45 atoms, 6 k-points) on 16 vCPUs (AMD EPYC), summing to 2.7 min.", "Together these used 7.8 vCPU-hours.", "These runs were for 3 cuts of its faces together."]}}